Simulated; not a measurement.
{"formula": "Zn2PN3", "space_group": "Cmc2_1", "property": "electronic permittivity and Born charges", "method": {"name": "HSE06 perturbation theory, with the ions held, on the structure from r²SCAN", "program": "dft", "known_error": "In our tests of HSE06 on 19 crystals without moments, the electronic permittivity was typically 2% from the measured one, and at worst 35% too low."}, "notes": ["The indices and the reflectance, at normal incidence, hold well below the gap and above the vibrations, and the polarisability is by Clausius and Mossotti's relation. A single permittivity is a mean over directions, and the single index and the reflectance follow from the mean electronic permittivity. The principal indices are listed lowest first, and the birefringence is their spread.", "Tensors have x along a and y in the plane of a and b, and a Born tensor is that of the atom at its site's listed position, with a row for each direction of the field. An element's sites are numbered in the structure's order.", "The structure's stability wasn't tested in HSE06.", "The remaining notes are on the crystal's structure and ground state.", "The gap in r²SCAN is typically 20 to 30% too narrow, by our tests."], "values": {"electronic_permittivity": 4.76, "refractive_index": 2.18, "principal_refractive_indices": [2.176, 2.177, 2.192], "birefringence": 0.016, "reflectance_below_the_gap": 0.138, "electronic_polarisability_Å3_per_formula_unit": 8.32, "electronic_permittivity_tensor": [[4.74, 0, 0], [0, 4.74, 0], [0, 0, 4.8]], "born_charges_e": [{"site": "Zn", "mean": 2.09, "tensor": [[2.07, 0.11, -0.08], [-0.04, 2.07, 0.03], [0, -0.02, 2.12]]}, {"site": "P", "mean": 3.68, "tensor": [[3.78, 0, 0], [0, 3.58, 0.24], [0, -0.05, 3.7]]}, {"site": "N1", "mean": -2.73, "tensor": [[-1.94, 0, 0], [0, -2.88, -0.61], [0, -0.57, -3.38]]}, {"site": "N2", "mean": -2.56, "tensor": [[-2.99, 0.43, 0.25], [0.54, -2.42, -0.21], [0.2, -0.08, -2.28]]}]}, "structure": {"cell": {"a": 9.329, "b": 5.448, "c": 4.931}, "sites": [["Zn", "8b", 0.1649, 0.1593, 0], ["P", "4a", 0, 0.3401, 0.4871], ["N", "4a", 0, 0.3811, 0.8335], ["N", "8b", 0.1445, 0.1958, 0.4043]], "relaxed_in": "r²SCAN", "starting_structure": "a calculated one from the Materials Project"}, "ground_state": {"method": "r²SCAN", "program": "dft", "energy_above_hull_meV_per_atom": 0, "magnetic_order": "none"}, "run_times": {"this_property": ["HSE06 single point (12 atoms, 3×3×3 k-mesh): 15 s on 16 vCPUs (AMD EPYC).", "HSE06 DFPT permittivity and Born charges with their ground state (12 atoms, 3×3×3 k-mesh, 4×4×4 k-mesh for the field's response in a reduced basis, 3×3×3 k-mesh for the exact exchange in that response): 10 min on 16 vCPUs (AMD EPYC).", "Together these used 2.8 vCPU-hours."]}}